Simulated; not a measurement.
{"formula": "ThAu", "space_group": "Cmcm", "property": "phonon spectrum", "method": {"name": "harmonic phonons by finite displacements in r²SCAN", "program": "Our DFT code for the forces and phonopy 4.13 for the interpolation, with our own scripts for the force constants and sums", "known_error": "In our tests of r²SCAN, 11 of 136 crystals with a measured structure had an imaginary mode, and in 7 crystals whose lowest mode was at 20i to 73i cm⁻¹, VASP's lay within 9 cm⁻¹ of it."}, "notes": ["The force constants are from frozen waves at 12 distinct wavevectors, on a superlattice that is at least 12 Å across.", "The electrons are smeared by 0.15 eV, which weakens any anomaly that comes from the Fermi surface.", "The zone's boundary is listed only where a wave doubles the cell.", "r²SCAN can invent an imaginary mode in a magnetic metal: in our test it gave a stable ferromagnet (hcp Co) a large one, in two programs.", "The k-points can move a metal's low modes far: in our tests a denser mesh raised one by half in one metal, and made a large imaginary one real in another.", "The spectrum is that of this magnetic state, and weak moments that the real metal lacks could hide an instability.", "The dispersion's lines are in the reciprocal axes of the conventional cell, and run from Γ up to the wave that doubles the primitive cell. A point with * is interpolated, which is least sure for the lowest branches, and can make a real mode imaginary.", "A negative frequency is an imaginary one.", "Wavevectors q are in the reciprocal axes of the conventional cell. After ≡ comes the shortest equivalent one.", "The vibrations are calculated without spin–orbit coupling, which can shift them with such heavy atoms."], "caution": "Some of these results are doubtful; see the notes after them.", "values": {"has_imaginary_modes": null, "highest_frequency_cm-1": 119, "optical_frequencies_at_gamma_cm-1": [55, 65, 78, 80, 85, 90, 93, 101, 119], "frequencies_at_zone_boundary_cm-1": {"q = (1/2, 1/2, 1/2)": [-9, -9, 55, 55, 71, 71, 83, 83, 101, 101, 116, 116], "q = (1, 0, 0) ≡ (0, 1, 0)": [30, 33, 34, 50, 56, 70, 70, 88, 95, 96, 97, 115], "q = (0, 0, 1/2)": [38, 38, 64, 64, 67, 67, 81, 81, 92, 92, 110, 110], "q = (1, 0, 1/2) ≡ (0, 1, 1/2)": [42, 42, 62, 62, 65, 65, 74, 74, 105, 105, 109, 109], "q = (1/2, 1/2, 0)": [45, 56, 60, 73, 73, 74, 84, 88, 96, 107, 108, 113]}, "dispersion_cm-1": {"(ζ, 0, 0)": {"ζ = 0": [0, 0, 0, 55, 65, 78, 80, 85, 90, 93, 101, 119], "ζ = 1/4*": [24, 43, 55, 58, 75, 76, 85, 87, 89, 98, 105, 114], "ζ = 1/2": [46, 57, 59, 73, 73, 74, 84, 88, 98, 105, 107, 114], "ζ = 3/4*": [42, 44, 48, 65, 66, 66, 89, 90, 90, 95, 108, 112], "ζ = 1": [30, 33, 34, 50, 56, 70, 70, 88, 95, 96, 97, 115]}, "(0, ζ, 0)": {"ζ = 0": [0, 0, 0, 55, 65, 78, 80, 85, 90, 93, 101, 119], "ζ = 1/4*": [8, 10, 22, 54, 63, 72, 82, 86, 91, 95, 100, 119], "ζ = 1/2": [15, 19, 43, 50, 58, 65, 76, 91, 93, 96, 97, 117], "ζ = 3/4*": [24, 27, 43, 53, 57, 62, 72, 92, 94, 94, 97, 116], "ζ = 1": [30, 33, 34, 50, 56, 70, 70, 88, 95, 96, 97, 115]}, "(0, 0, ζ)": {"ζ = 0": [0, 0, 0, 55, 65, 78, 80, 85, 90, 93, 101, 119], "ζ = 1/8*": [11, 18, 28, 58, 61, 74, 85, 85, 88, 92, 104, 118], "ζ = 1/4*": [20, 35, 52, 57, 65, 66, 83, 84, 89, 92, 108, 115], "ζ = 3/8*": [28, 50, 51, 60, 70, 72, 79, 82, 85, 97, 110, 111], "ζ = 1/2": [38, 38, 64, 64, 67, 67, 81, 81, 92, 92, 110, 110]}}, "density_of_states": {"bin_width_cm-1": 10, "percent_of_modes": [0, 1, 3, 6, 7, 12, 13, 13, 10, 13, 11, 11], "percent_imaginary": 0.2}, "mean_frequency_cm-1": null, "zero_point_energy_meV_per_atom": null, "vibrational_entropy_J_per_K_mol_atoms": null, "isochoric_heat_capacity_J_per_K_mol_atoms": null}, "structure": {"cell": {"a": 3.891, "b": 11.809, "c": 4.588}, "sites": [["Th", "4c", 0, 0.1445, 0.25], ["Au", "4c", 0, 0.4209, 0.25]], "relaxed_in": "r²SCAN", "starting_structure": "a calculated one from the Materials Project"}, "ground_state": {"method": "r²SCAN", "program": "our DFT code", "energy_above_hull_meV_per_atom": 0, "magnetic_order": "ferromagnetic", "kind_of_order_is_decided_in_this_method": false}, "notes_on_the_results": {"notes": ["Those differ slightly, which adds to the error of any difference between the runs, and can by itself fail a check.", "It isn't settled whether any mode is imaginary. The lowest calculated mode is 9i cm⁻¹ at q = (1/2, 1/2, 1/2). That mode's stiffness is within the calculation's noise of zero. It has 56% of its kinetic energy on Au and 44% on Th. Au moves furthest.", "The sums over the modes don't count as values, since they need every mode to be real, which is in doubt. With every imaginary mode, which is 0.2% of all, taken as a real one of the same size, the sums over the zone give a mean frequency of 75 cm⁻¹, a zero-point energy of 14.0 meV per atom, and at 298 K an entropy of 52.3 and a heat capacity of 24.6 J/(K·mol of atoms).", "The forces are those of its calculated ferromagnetic order at 0 K.", "The remaining notes are on the crystal's structure and ground state.", "The magnetic order is undecided, since the lowest states are too close to rank with confidence. DFT often gives a metal weak moments that the real one lacks, so this one's may not be real."]}, "run_times": {"this_property": ["Our DFT code, r²SCAN single point, 45 runs (spin-polarised): from 50 s (4 atoms, 1,536 k-points) to 29 min (16 atoms, 384 k-points) on 16 vCPUs (Intel Xeon), summing to 8.2 h.", "Our DFT code, r²SCAN single point, 6 runs (spin-polarised): from 19 min (8 atoms, 2,048 k-points) to 73 min (24 atoms, 256 k-points) on 16 vCPUs, summing to 4.5 h.", "Our DFT code, r²SCAN single point, with its SCF unconverged, 2 runs (spin-polarised): 65 min (8 atoms, 2,048 k-points) and 2.5 h (24 atoms, 256 k-points) on 16 vCPUs (Intel Xeon).", "phonopy, phonon spectrum and thermal properties from given force constants (4 atoms): 1 s on 4 vCPUs (AMD EPYC).", "phonopy, phonon density of states from given force constants (4 atoms): 2 s on 4 vCPUs (AMD EPYC).", "phonopy, phonon dispersion from given force constants (4 atoms): 2 s on 4 vCPUs (AMD EPYC).", "Together these used 260 vCPU-hours."]}}